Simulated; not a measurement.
{"formula": "Ni5SnSi", "space_group": "P4/mmm", "property": "plasma frequency and Fermi velocity", "method": {"name": "r²SCAN", "program": "The DFT code and BoltzTraP2 26.3.1", "known_error": "In our tests on 28 metals, its plasma frequencies missed the measured ones by 13% in the median and were mostly too high, most of all in the magnets Fe and FeSn, at 1.7 and 2.6 times the measured."}, "notes": ["BoltzTraP2 interpolated the bands from 220 irreducible k-points. The sums over the Fermi surface are at 300 K, without spin–orbit coupling. The plasma frequency is Drude's, unscreened. All electrons are taken to have one mean free path λ, which isn't calculated. Correlations that make electrons heavier are left out."], "values": {"plasma_frequency_eV": 2.84, "rms_fermi_velocity_1e5_m_per_s": 4.7, "resistivity_times_mean_free_path_1e-16_ohm_m2": 29.9, "lowest_plasma_frequency_eV": 2.68, "highest_plasma_frequency_eV": 3.15, "resistivity_times_mean_free_path_along_best_axis_1e-16_ohm_m2": 24.2, "resistivity_times_mean_free_path_along_worst_axis_1e-16_ohm_m2": 33.9}, "structure": {"cell": {"a": 3.703, "c": 6.303}, "sites": [["Ni", "1a", 0, 0, 0], ["Ni", "4i", 0, 0.5, 0.2926], ["Sn", "1c", 0.5, 0.5, 0], ["Si", "1b", 0, 0, 0.5]], "relaxed_in": "r²SCAN", "starting_structure": "a calculated one from the Alexandria database"}, "ground_state": {"method": "r²SCAN", "program": "dft", "energy_above_hull_meV_per_atom": 54, "magnetic_order": "none"}, "notes_on_the_results": {"notes": ["The plasma frequency is 2.68 eV in the ab plane and 3.15 along c, with a root mean square of 2.84. On their own k-mesh, these sums have 0.17 states per eV and atom at the Fermi level.", "The resistivity times λ is 33.9 × 10⁻¹⁶ Ω m² in the ab plane and 24.2 along c, with a harmonic mean of 29.9."]}, "run_times": {"this_property": ["r²SCAN single point with band energies, 3 runs (7 atoms, 512 k-points): from 14 s (bands at 90 k-points) to 30 s (bands at 320 k-points) on 4 vCPUs (AMD EPYC), summing to 66 s.", "BoltzTraP2, band interpolation and Boltzmann transport, 2 runs (7 atoms, 8 bands): 5 s (220 irreducible k-points) and 6 s (90 irreducible k-points) on 4 vCPUs (AMD EPYC).", "Together these used 5.1 vCPU-minutes."]}}